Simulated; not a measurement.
{"formula": "C12H21CuN2Si", "space_group": "P-1", "property": "relaxed structure and formation energy", "method": {"name": "r²SCAN+rVV10", "program": "dft", "known_error": "On molecular and organic crystals with hydrogen in our tests, none with a Hubbard U, it put 14 formation energies 0.1 eV per atom below their measured enthalpies, and made volumes 5% too small, on average. Its competing phases and elements may have used any of our builds. Put on one zero, their energies agreed within 0.13 meV per atom in nine of ten, but about one magnetic run in fifty ended in another state."}, "notes": ["The hull is built from a list of measured and predicted phases of these elements, in the same method. Most of those were relaxed by a learned potential and then loosely by DFT, which in a few left the potential's cell as it was.", "In our tests the cohesive energies of 22 transition metals missed by 0.4 eV per atom on average, and a compound carries its elements' errors in proportion.", "The formation energy leaves out zero-point energy, which matters with so much hydrogen.", "The cohesive energy is relative to free atoms, and not to free molecules.", "An organic compound can lie far above the hull and still keep, since its bonds change only over high barriers.", "The groups are judged by their atoms' distances, and leave out bonds to metals.", "A label such as N1 counts that element's sites, in the structure's order.", "Our list of phases has no other structure of this formula, so none was compared.", "In a crystal of molecules, the gap in r²SCAN+rVV10 was typically 35 to 45% narrower than by G₀W₀ in our tests."], "structure": {"cell": {"a": 8.065, "b": 8.372, "c": 10.676, "alpha": 93.93, "beta": 98.32, "gamma": 112.81}, "sites": [["N", "2i", 0.0065, 0.3566, 0.3142], ["N", "2i", 0.3077, 0.6069, 0.6251], ["H", "2i", 0.0923, 0.9332, 0.2239], ["H", "2i", 0.0461, 0.6621, 0.1497], ["H", "2i", 0.0767, 0.0733, 0.3507], ["H", "2i", 0.1113, 0.0379, 0.7741], ["H", "2i", 0.1745, 0.4195, 0.7403], ["H", "2i", 0.1956, 0.0417, 0.0424], ["H", "2i", 0.2359, 0.8707, 0.4714], ["H", "2i", 0.1974, 0.6898, 0.2936], ["H", "2i", 0.2842, 0.7655, 0.1548], ["H", "2i", 0.2094, 0.0177, 0.5848], ["H", "2i", 0.2707, 0.8059, 0.9209], ["H", "2i", 0.3771, 1.0055, 0.8623], ["H", "2i", 0.3448, 0.379, 0.671], ["H", "2i", 0.3301, 0.5806, 0.0021], ["H", "2i", 0.3369, 0.2964, 0.929], ["H", "2i", 0.4119, 0.546, 0.8022], ["H", "2i", 0.4244, 1.0067, 0.591], ["H", "2i", 0.4136, 0.2117, 0.3149], ["H", "2i", 0.4808, 0.8557, 0.8681], ["H", "2i", 0.4456, 0.3978, 0.4188], ["H", "2i", 0.4961, 0.7691, 0.5197], ["Cu", "2i", 0.1435, 0.4832, 0.4681], ["Si", "2i", 0.2174, 0.7609, 0.684], ["C", "2i", 0.038, 0.0297, 0.2477], ["C", "2i", 0.0975, 0.3416, 0.2143], ["C", "2i", 0.1085, 0.1817, 0.1752], ["C", "2i", 0.1783, 0.6606, 0.1896], ["C", "2i", 0.1823, 0.4871, 0.1512], ["C", "2i", 0.1923, 0.1669, 0.0722], ["C", "2i", 0.2672, 0.468, 0.0499], ["C", "2i", 0.2709, 0.3087, 0.0085], ["C", "2i", 0.2766, 0.9286, 0.5718], ["C", "2i", 0.3093, 0.4802, 0.7154], ["C", "2i", 0.3487, 0.8661, 0.8486], ["C", "2i", 0.4965, 0.6977, 0.601]], "relaxed_in": "r²SCAN+rVV10", "before_relaxation": {"source": "a measured one from the Crystallography Open Database", "space_group": "P-1", "cell": {"a": 8.361, "b": 8.438, "c": 10.986, "alpha": 94.67, "beta": 97.86, "gamma": 113.82}, "sites": [["N", "2i", 0.0057, 0.3549, 0.3183], ["N", "2i", 0.2955, 0.5999, 0.6275], ["H", "2i", 0.0513, 0.9278, 0.2179], ["H", "2i", 0.0578, 0.6418, 0.1817], ["H", "2i", 0.0933, 0.0601, 0.3411], ["H", "2i", 0.0936, 0.0082, 0.7489], ["H", "2i", 0.1623, 0.4095, 0.725], ["H", "2i", 0.19, 0.0517, 0.062], ["H", "2i", 0.2098, 0.8655, 0.4906], ["H", "2i", 0.2351, 0.6985, 0.2805], ["H", "2i", 0.2451, 0.7353, 0.142], ["H", "2i", 0.2473, 0.0175, 0.6], ["H", "2i", 0.3089, 0.7785, 0.9004], ["H", "2i", 0.3126, 0.96, 0.8698], ["H", "2i", 0.3226, 0.3844, 0.678], ["H", "2i", 0.3229, 0.5531, 0.0237], ["H", "2i", 0.3259, 0.2873, 0.9599], ["H", "2i", 0.3605, 0.5288, 0.793], ["H", "2i", 0.4023, 0.9649, 0.5735], ["H", "2i", 0.4389, 0.2507, 0.3093], ["H", "2i", 0.4675, 0.9072, 0.8432], ["H", "2i", 0.4771, 0.399, 0.4216], ["H", "2i", 0.4961, 0.7717, 0.5535], ["Cu", "2i", 0.1434, 0.4786, 0.4701], ["Si", "2i", 0.2138, 0.7567, 0.6837], ["C", "2i", 0.0327, 0.0259, 0.255], ["C", "2i", 0.0948, 0.3365, 0.2208], ["C", "2i", 0.1057, 0.1769, 0.1855], ["C", "2i", 0.1796, 0.6541, 0.194], ["C", "2i", 0.1808, 0.4786, 0.1594], ["C", "2i", 0.1887, 0.1602, 0.0873], ["C", "2i", 0.2659, 0.457, 0.0639], ["C", "2i", 0.2696, 0.2998, 0.0261], ["C", "2i", 0.2758, 0.921, 0.5737], ["C", "2i", 0.2842, 0.4692, 0.7134], ["C", "2i", 0.341, 0.8634, 0.8435], ["C", "2i", 0.4858, 0.6883, 0.6111]]}}, "values": {"formation_energy_eV_per_atom": -0.125, "energy_above_hull_meV_per_atom": 152, "cohesive_energy_eV_per_atom": 4.45, "band_gap_eV": 3.31, "gap_is_direct": false, "least_direct_gap_eV": 3.32, "density_g_per_cm3": 1.45, "volume_Å3_per_atom": 8.8, "magnetic_order": "none", "covalent_groups_of_non_metals_per_formula_unit": {"C12H21N2Si": 1}, "dimensions_of_bonding": 0, "is_polar": false, "nearest_neighbours_Å": {"H–C": 1.08, "C–C": 1.39, "N–C": 1.4, "N–Si": 1.69, "N–Cu": 1.84}, "neighbours": {"N1": "1 C at 1.40 Å, 1 Si at 1.69 Å and 1 Cu at 1.84 Å", "N2": "2 C at 1.48 Å (108° apart), 1 Si at 1.83 Å and 1 Cu at 1.92 Å", "H1, H2, H3, H4, H5, H6, H7, H8, H9, H10, H11, H12, H13, H14, H15, H16, H17, H18, H19, H20 and H21": "1 C at 1.08 to 1.10 Å", "Cu": "2 N at 1.84 and 1.92 Å (174° apart) and 1 Cu at 2.61 Å", "Si": "2 N at 1.69 and 1.83 Å and 2 C at 1.87 Å [SiN₂C₂ tetrahedron, angles 103 to 118°]", "C1 and C4": "3 H at 1.09 to 1.10 Å and 1 C at 1.50 Å", "C2": "1 N at 1.40 Å and 2 C at 1.41 and 1.42 Å", "C3 and C5": "3 C at 1.39 to 1.50 Å", "C6, C7 and C8": "1 H at 1.08 to 1.09 Å and 2 C at 1.39 Å (C–C–C 119 to 122°)", "C9 and C11": "3 H at 1.09 Å and 1 Si at 1.87 Å", "C10 and C12": "3 H at 1.09 to 1.10 Å and 1 N at 1.48 Å"}, "shortest_distances_of_other_pairs_Å": {"Cu–Si": 2.97}, "lowest_mixture_of_other_formulas": [{"formula": "CH4", "space_group": "I-43m", "share_of_atoms": 0.642, "formation_energy_eV_per_atom": -0.258, "structure_is_from": "the Materials Project"}, {"formula": "C", "share_of_atoms": 0.196}, {"formula": "Si2N3H", "space_group": "Cmc2_1", "share_of_atoms": 0.081, "formation_energy_eV_per_atom": -1.14, "structure_is_from": "Alexandria"}, {"formula": "NH3", "space_group": "P2_13", "share_of_atoms": 0.054, "formation_energy_eV_per_atom": -0.365, "structure_is_from": "the Materials Project"}, {"formula": "Cu", "share_of_atoms": 0.027}], "energy_above_that_mixture_meV_per_atom": 152}, "measured": ["Measured at 203 K: a = 8.361 Å, b = 8.438 Å, c = 10.986 Å, α = 94.67°, β = 97.86° and γ = 113.82° (Chen, Acta Crystallographica E, 2010; COD 2228053). The relaxed volume is 6.2% smaller. In the measured cell, the relaxed fractional coordinates put every atom but H within 0.22 Å of its measured place, and every H within 0.58 Å. A measured place of H is often rough, above all where it was found with X-rays, which hardly see H and put it too near the atom that it is bonded to."], "notes_on_the_results": {"notes": ["DFT reaches this structure both by itself and after a learned potential has taken the relaxation's first steps. No distortion of lower symmetry was looked for, except any that an order of spins or orbitals brings, so the crystal may be unstable against one.", "Its volume ends 6% smaller than in the measured structure from which it began. The calculation leaves out thermal and zero-point expansion.", "The strongest bonds, judged by their lengths, form separate Cu₂Si₂C₂₄N₄H₄₂ groups, and the shortest contact between those is H–H at 2.17 Å. Between atoms other than H it is C–C at 3.33 Å.", "The formation energy is relative to N₂ molecules, H₂ molecules, fcc Cu, diamond Si and graphite.", "No moments survive from a start with parallel spins.", "The band gap is indirect, from a point near k = (0.4, −0.07, 0.08) to Γ. The least direct gap lies at a point near k = (−0.22, 0.07, 0.05). Here k is in the reciprocal axes of the conventional cell."]}, "run_times": {"relaxation_and_ground_state": ["The learned potential PET-MAD, first guess at the structure, which DFT may not use (74 atoms): 69 s on 4 vCPUs (AMD EPYC).", "r²SCAN+rVV10 single point, 2 runs (74 atoms, 18 k-points, spin-polarised): 12 to 34 s each on 16 vCPUs.", "r²SCAN+rVV10 relaxation, 3 runs (74 atoms): from 20 s (60 k-points, 2 steps) to 54 s (18 k-points, 15 steps) on 16 vCPUs, summing to 2.0 min.", "r²SCAN+rVV10 single point with band energies, 3 runs (74 atoms, 18 k-points): from 16 s (bands at 44 k-points) to 57 s (bands at 97 k-points) on 16 vCPUs (AMD EPYC), summing to 99 s.", "Together these used 75 vCPU-minutes."]}}